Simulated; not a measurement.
{"material": "amorphous SiO₂/largely crystalline HfO₂ with an oxide layer of 75% Ti and 25% Ho", "family": "dipole layers between amorphous silica and largely crystalline hafnia", "design": {"dopant": "Ho", "codopant": "Ti", "share": 75}, "added_cations_1e14_per_cm2": {"Ho": 1.81, "Ti": 5.44}, "method": "Learned potentials made this structure. NEP89 quenched the two films, and PET-MAD relaxed them, and then, with every mass set to 25 u, melted the middle of the stack at 5000 K, held it at 3200 K for 4.5 ps, cooled it to 1400 K in 9 ps and then to 100 K, and relaxed it. r²SCAN in our DFT code at 500 eV (PAW, Γ point, dipole correction) then relaxed it for up to 12 steps, towards 0.12 eV/Å. Atoms tagged 0 stayed where the potentials put them, and those tagged 2 moved as one body. The undoped stacks' and crystalline oxides' values were calculated beforehand in our DFT code, with the same PAW files. A threshold shift is the vacuum step of a blank, which is the same stack with a layer of HfO₂, less this stack's. The learned potential is poor for open 4f shells, so it melted Y in place of Ho, and only the DFT relaxation tells the two apart. There Ho is trivalent, with its 4f electrons held in the core, so their levels are left out of the gap.", "check_against_measurements": "This method missed its check: for six elements, differences between mean shifts were 0.32 V off, where 0.25 was allowed and predicting no change gives 0.44. That supports a large change's direction, and not its size. The other quantities are unchecked. No measured shift was compared for Ho. Measured with Ti alone, in other stacks: about +0.25 V for 1 nm of its oxide (Maeng et al., Applied Physics Letters 96, 082905, 2010).", "limits": "There is no silicon channel, gate metal or fixed charge, and the layer was put at the interface by hand. The potentials have no explicit long-range electrostatics. PET-MAD's energies favour large dipoles more than r²SCAN's do, so it probably exaggerates differences between layers. The slab's free faces can set its gap. The melt's height is fixed by an assumed volume for each oxide, which the added thickness mostly repeats.", "note": "This is one small glass. Its step scatters from glass to glass by 0.6 to 1.2 V, depending on the layer, so only the mean of many is a prediction. A state's shares are as our DFT code divides it among the atoms, and another division would give other shares.", "caution": "Some of these results are doubtful; see the notes after them.", "zero_of_the_shifts": "The blank only adds HfO₂ to HfO₂, which should shift nothing, yet its vacuum step lies 0.26 ± 0.05 V from that of the stack with no layer, for an unknown cause. So the zero of these shifts is unsure by about that much, and those from the blank were mostly more negative than the measured ones. This layer's mean shift is negative from the blank and positive from the stack with no layer, so the calculation doesn't show which way it moves a threshold.", "threshold_shift_of_all_cells_V": {"mean": -0.212, "standard_error": 0.063, "cells": 127, "mean_from_the_stack_with_no_layer": 0.057}, "r2SCAN": {"vacuum_step_hafnia_less_silica_eV": -0.845, "slab_gap_eV": 3.68, "highest_filled_state_shares": {"O": 0.95, "Si": 0.0, "Hf": 0.04, "Ti": 0.01, "Ho": 0.0}, "lowest_empty_state_shares": {"O": 0.21, "Si": 0.0, "Hf": 0.05, "Ti": 0.74, "Ho": 0.0}, "threshold_shift_V": -0.781, "largest_force_left_eV_per_angstrom": 0.738, "dopants": {"Ho": {"effective_coordination_number": 4.53, "oxygen_bond_angstrom": 2.208, "share_of_its_oxygens_on_Si": 0.4, "share_of_its_oxygens_on_Hf": 0.2}, "Ti": {"effective_coordination_number": 4.25, "oxygen_bond_angstrom": 1.858, "share_of_its_oxygens_on_Si": 0.17, "share_of_its_oxygens_on_Hf": 0.58}}, "Si_O_Si_bridges": 44, "oxygens_on_one_Si": 8, "O_O_bonds": 0}, "structure_from_the_learned_potentials": {"cell_angstrom": [10.5, 10.5, 29.0], "elements": "O O O Si O Si Si Si O O O O O O Si O Si Si O O O O O O Si O Si O O Si Si Si O Si O O O Si Si O O O O O O O O Si O O O Si O Si O O O O O O Si O Si O Si O Si O Si O Si O O O O O O O Hf O O O O O O Hf Hf Hf O Hf O Hf O O Hf O O O O O O O O O O Hf O O Hf O O O O Hf O Hf Hf O O O O Hf O Hf O O Hf O O O Hf Hf O O Hf Hf Hf Hf O Hf Hf O O Hf O O O O O O O O Ti Ti O Ti O O O O Ti O Ti Ti Ho O Ho", "tags": "10100011111111100111100011000101010111110011101110101110000000100111000011211211212212221111122212121121122211221111222221211221111121222221222111111111111111111111111", "positions_angstrom": [[5.826, 7.761, 11.496], [4.009, 0.845, 5.742], [3.811, 1.345, 13.446], [4.506, 9.771, 5.857], [3.148, 3.468, 6.209], [2.521, 4.906, 6.806], [3.297, 4.998, 9.776], [9.35, 2.937, 9.2], [4.214, 3.968, 13.319], [1.262, 7.973, 9.88], [6.304, 0.13, 12.403], [1.76, 10.162, 13.112], [1.954, 5.497, 10.598], [10.082, 8.726, 12.738], [5.73, 4.433, 13.354], [4.399, 2.02, 8.102], [7.486, 9.611, 6.048], [4.723, 2.623, 9.534], [5.791, 7.233, 16.354], [5.117, 1.586, 10.651], [6.532, 8.429, 14.141], [7.993, 0.663, 5.907], [10.472, 0.589, 6.292], [8.596, 8.468, 5.634], [5.352, 0.067, 11.109], [7.092, 5.766, 10.232], [9.773, 7.464, 6.19], [3.448, 8.718, 5.146], [9.188, 4.302, 8.319], [3.123, 2.829, 13.674], [3.411, 1.947, 6.805], [1.066, 8.731, 13.392], [0.634, 7.739, 5.3], [6.559, 7.392, 12.908], [2.069, 1.305, 7.463], [3.892, 9.99, 11.564], [1.893, 7.587, 12.491], [9.346, 7.724, 11.7], [1.361, 6.927, 11.106], [8.352, 3.317, 10.456], [2.666, 6.396, 6.098], [0.243, 10.16, 8.687], [9.247, 8.44, 10.231], [3.439, 3.442, 10.108], [0.247, 2.767, 9.915], [9.349, 5.873, 6.117], [5.888, 9.828, 9.778], [3.371, 10.331, 13.065], [10.335, 6.4, 11.481], [8.902, 1.745, 8.185], [5.976, 3.632, 9.341], [9.834, 4.478, 6.831], [4.439, 5.877, 10.466], [6.973, 4.162, 10.498], [8.465, 5.979, 14.952], [1.863, 9.152, 6.986], [10.144, 7.732, 7.767], [6.03, 9.548, 5.276], [9.42, 3.087, 6.026], [0.948, 4.583, 6.98], [9.185, 1.55, 6.585], [3.348, 5.159, 8.163], [5.783, 6.731, 10.236], [7.209, 9.273, 7.611], [2.166, 7.961, 5.872], [6.397, 3.964, 11.967], [10.444, 8.607, 9.107], [0.188, 2.512, 18.126], [1.078, 0.036, 7.347], [4.611, 9.432, 7.455], [5.838, 8.989, 8.409], [5.655, 7.423, 8.798], [8.129, 7.497, 19.588], [0.135, 6.236, 18.225], [1.612, 4.198, 23.802], [2.743, 2.848, 17.931], [8.594, 8.085, 16.879], [4.05, 0.689, 23.852], [8.978, 1.354, 16.608], [5.671, 4.154, 20.203], [1.647, 2.451, 21.845], [7.828, 1.674, 18.154], [1.61, 0.698, 23.798], [6.863, 7.692, 23.803], [0.621, 0.65, 20.226], [5.488, 4.192, 22.329], [0.24, 4.194, 22.326], [8.156, 5.941, 23.426], [0.458, 1.353, 15.7], [6.847, 2.45, 19.634], [2.86, 5.8, 18.076], [1.613, 6.021, 19.715], [0.829, 4.47, 16.428], [4.053, 4.191, 23.853], [5.488, 0.69, 22.33], [9.301, 0.694, 23.854], [0.485, 7.82, 20.223], [1.649, 9.442, 21.844], [5.32, 0.48, 16.02], [9.304, 4.193, 23.852], [3.075, 7.79, 19.687], [3.276, 6.501, 14.893], [9.619, 2.446, 22.036], [2.883, 4.187, 20.142], [3.059, 0.679, 19.449], [8.154, 9.441, 23.428], [9.624, 9.446, 22.039], [4.371, 2.441, 22.039], [6.811, 9.325, 19.778], [0.405, 4.278, 20.019], [6.898, 5.943, 21.843], [9.622, 5.943, 22.033], [7.915, 5.575, 17.681], [4.164, 4.226, 18.698], [8.597, 9.93, 19.357], [9.674, 4.379, 18.142], [8.153, 2.443, 23.429], [4.373, 9.44, 22.036], [6.899, 9.437, 21.845], [6.863, 4.195, 23.799], [1.612, 7.692, 23.796], [6.305, 10.45, 14.404], [1.649, 5.94, 21.84], [9.642, 8.49, 18.552], [7.962, 0.707, 15.05], [4.373, 5.94, 22.036], [0.237, 0.696, 22.329], [5.977, 0.675, 20.218], [5.215, 9.376, 18.371], [5.685, 7.615, 20.208], [1.935, 9.567, 19.796], [1.596, 2.409, 19.657], [9.304, 7.691, 23.849], [8.208, 4.087, 19.615], [0.24, 7.692, 22.324], [5.491, 7.69, 22.329], [2.904, 5.94, 23.425], [2.903, 2.442, 23.427], [4.053, 7.69, 23.853], [7.017, 5.851, 19.647], [2.904, 9.439, 23.427], [6.896, 2.441, 21.846], [6.86, 0.691, 23.799], [4.372, 0.722, 17.718], [3.43, 8.118, 16.856], [1.829, 3.048, 12.787], [8.938, 3.416, 16.342], [4.096, 9.342, 14.136], [1.05, 8.566, 15.025], [6.608, 3.804, 14.545], [1.194, 8.932, 17.983], [5.257, 2.505, 18.285], [4.409, 7.589, 18.419], [7.582, 6.777, 16.341], [2.594, 0.418, 16.772], [4.371, 7.769, 15.286], [8.066, 7.145, 12.41], [5.334, 5.917, 18.454], [5.816, 6.069, 13.471], [9.899, 10.163, 17.142], [1.063, 10.105, 16.333], [9.348, 3.74, 13.344], [8.415, 4.176, 14.738], [1.508, 2.795, 16.469], [0.259, 3.859, 11.746], [2.829, 2.964, 15.253], [1.663, 6.574, 16.385]]}, "structure_after_r2SCAN": {"cell_angstrom": [10.5, 10.5, 29.0], "elements": "O O O Si O Si Si Si O O O O O O Si O Si Si O O O O O O Si O Si O O Si Si Si O Si O O O Si Si O O O O O O O O Si O O O Si O Si O O O O O O Si O Si O Si O Si O Si O Si O O O O O O O Hf O O O O O O Hf Hf Hf O Hf O Hf O O Hf O O O O O O O O O O Hf O O Hf O O O O Hf O Hf Hf O O O O Hf O Hf O O Hf O O O Hf Hf O O Hf Hf Hf Hf O Hf Hf O O Hf O O O O O O O O Ti Ti O Ti O O O O Ti O Ti Ti Ho O Ho", "tags": "10100011111111100111100011000101010111110011101110101110000000100111000011211211212212221111122212121121122211221111222221211221111121222221222111111111111111111111111", "positions_angstrom": [[5.908, 7.73, 11.46], [4.009, 0.845, 5.742], [4.133, 0.857, 13.636], [4.506, 9.771, 5.857], [3.148, 3.468, 6.209], [2.521, 4.906, 6.806], [3.334, 4.988, 9.759], [9.35, 2.938, 9.217], [4.597, 3.532, 13.837], [1.264, 7.957, 9.845], [6.303, -0.028, 12.405], [1.812, 9.971, 13.237], [1.989, 5.465, 10.589], [10.074, 8.663, 12.671], [5.94, 4.333, 13.43], [4.399, 2.02, 8.102], [7.486, 9.611, 6.048], [4.665, 2.547, 9.578], [5.684, 6.475, 15.905], [4.934, 1.482, 10.713], [6.64, 8.317, 14.133], [7.993, 0.663, 5.907], [10.472, 0.589, 6.292], [8.596, 8.468, 5.634], [5.328, -0.03, 11.14], [7.083, 5.669, 10.225], [9.773, 7.464, 6.19], [3.448, 8.718, 5.146], [9.188, 4.302, 8.319], [3.451, 2.385, 13.878], [3.411, 1.947, 6.805], [1.019, 8.566, 13.387], [0.634, 7.739, 5.3], [6.586, 7.311, 12.889], [2.069, 1.305, 7.463], [3.893, 9.775, 11.569], [1.873, 7.48, 12.458], [9.325, 7.64, 11.652], [1.332, 6.886, 11.049], [8.296, 3.205, 10.421], [2.666, 6.396, 6.098], [0.243, 10.16, 8.687], [9.216, 8.408, 10.203], [3.386, 3.427, 10.107], [0.265, 2.751, 9.905], [9.349, 5.873, 6.117], [5.89, 9.84, 9.763], [3.427, 9.949, 13.108], [10.326, 6.354, 11.381], [8.902, 1.745, 8.185], [5.916, 3.546, 9.398], [9.834, 4.478, 6.831], [4.461, 5.861, 10.458], [6.953, 4.068, 10.518], [8.996, 5.88, 15.214], [1.863, 9.152, 6.986], [10.144, 7.732, 7.767], [6.03, 9.548, 5.276], [9.42, 3.087, 6.026], [0.948, 4.583, 6.98], [9.185, 1.55, 6.585], [3.348, 5.159, 8.163], [5.822, 6.691, 10.219], [7.209, 9.273, 7.611], [2.166, 7.961, 5.872], [6.371, 3.818, 11.979], [10.43, 8.606, 9.106], [0.088, 2.212, 18.045], [1.078, 0.036, 7.347], [4.611, 9.432, 7.455], [5.838, 8.989, 8.409], [5.655, 7.423, 8.798], [7.667, 7.256, 19.633], [-0.175, 5.536, 18.136], [1.134, 3.81, 23.779], [2.589, 2.328, 17.907], [8.04, 7.706, 17.031], [3.573, 0.301, 23.829], [8.822, 1.15, 16.631], [5.233, 3.803, 20.174], [1.17, 2.063, 21.822], [7.89, 1.943, 18.253], [1.133, 0.31, 23.775], [6.386, 7.304, 23.78], [0.168, 0.235, 20.162], [5.011, 3.804, 22.306], [-0.237, 3.806, 22.303], [7.679, 5.553, 23.403], [0.248, 0.973, 15.684], [6.508, 2.167, 19.656], [2.502, 5.462, 18.098], [1.132, 5.578, 19.66], [1.021, 4.078, 15.939], [3.576, 3.803, 23.83], [5.011, 0.302, 22.307], [8.824, 0.306, 23.831], [-0.031, 7.425, 20.147], [1.172, 9.054, 21.821], [5.133, 0.033, 16.182], [8.827, 3.805, 23.829], [2.57, 7.371, 19.775], [2.948, 6.088, 14.789], [9.142, 2.057, 22.013], [2.468, 3.771, 20.043], [2.661, 0.28, 19.513], [7.677, 9.052, 23.405], [9.147, 9.058, 22.016], [3.894, 2.052, 22.016], [6.283, 8.978, 19.751], [-0.05, 3.803, 20.106], [6.421, 5.555, 21.82], [9.145, 5.555, 22.01], [7.573, 5.111, 17.758], [3.82, 3.862, 18.638], [7.946, 9.764, 19.091], [9.145, 3.783, 18.387], [7.676, 2.054, 23.406], [3.896, 9.052, 22.013], [6.422, 9.049, 21.822], [6.386, 3.807, 23.776], [1.135, 7.303, 23.773], [6.101, 10.243, 14.441], [1.172, 5.551, 21.817], [9.145, 8.281, 18.558], [7.674, 0.629, 15.148], [3.896, 5.552, 22.013], [-0.24, 0.308, 22.306], [5.547, 0.371, 20.142], [4.665, 8.984, 18.452], [5.199, 7.214, 20.202], [1.498, 9.169, 19.78], [1.319, 1.967, 19.646], [8.827, 7.303, 23.826], [7.76, 3.871, 19.934], [-0.237, 7.304, 22.301], [5.014, 7.302, 22.306], [2.427, 5.552, 23.402], [2.426, 2.054, 23.404], [3.576, 7.302, 23.83], [6.618, 5.556, 19.661], [2.427, 9.051, 23.404], [6.419, 2.053, 21.823], [6.383, 0.303, 23.776], [4.045, 0.424, 17.737], [3.268, 7.556, 16.81], [2.334, 2.629, 12.785], [9.045, 3.159, 16.266], [4.073, 8.839, 14.098], [0.882, 8.254, 14.981], [7.124, 4.061, 14.512], [0.776, 8.488, 17.936], [5.07, 2.211, 18.214], [3.92, 7.154, 18.542], [7.453, 6.228, 16.289], [2.332, -0.145, 16.831], [4.167, 7.216, 15.231], [8.1, 6.995, 12.413], [4.986, 5.592, 18.361], [5.764, 5.965, 13.296], [9.542, 9.836, 17.078], [0.768, 9.699, 16.341], [9.89, 3.772, 13.248], [8.969, 4.15, 14.699], [1.382, 2.43, 16.372], [0.854, 3.621, 11.737], [2.928, 2.231, 15.383], [1.357, 6.195, 16.323]]}, "notes_on_the_results": {"known_limit": "Where our DFT code holds a lanthanide's 4f shell in the core, it uses pslibrary's PAW files with an added f projector. That projector was set by agreement with VASP, so a repeat in VASP isn't wholly independent. "}, "run_times": ["melt and quench of 2 cells with the learned potential PET-MAD, 64 runs (167 atoms): 1,998 to 6,622 s each on 4 vCPUs (AMD EPYC, Intel Xeon).", "r²SCAN relaxation in our DFT code, 128 runs (167 atoms): 124 to 1,223 s each on 16 vCPUs (AMD EPYC, Intel Xeon).", "HSE06 single point in our DFT code, 4 runs (167 atoms): 518 to 1,206 s each on 16 vCPUs (AMD EPYC, Intel Xeon)."]}